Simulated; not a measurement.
{"formula": "Ti2Zn2C", "space_group": "R-3m", "property": "electric field gradients and quadrupole couplings", "method": {"name": "r²SCAN", "program": "dft", "known_error": "In our tests on 74 crystals, 83 quadrupole couplings of various elements lay typically 10% from the measured ones, and within 25% four times in five, though small ones can be far off."}, "notes": ["The gradients are for atoms at rest. Vzz is the tensor's principal value of largest size. A coupling is the size of eQVzz/h, for the isotope's tabulated quadrupole moment Q (Stone, IAEA, INDC(NDS)-0833, 2021)."], "caution": "Some of these results are doubtful; see the notes after them.", "values": {"sites": {"Ti": {"Vzz_1e21_V_per_m2": 2.52, "asymmetry": 0.0, "isotope": "49Ti", "quadrupole_coupling_size_MHz": 15.1, "highest_NQR_line_MHz": 3.23}, "Zn": {"Vzz_1e21_V_per_m2": -4.64, "asymmetry": 0.0, "Vzz_axis": "along c", "isotope": "67Zn", "quadrupole_coupling_size_MHz": 13.7, "highest_NQR_line_MHz": 4.11}, "C": {"Vzz_1e21_V_per_m2": 0.47, "asymmetry": 0.0}}}, "structure": {"cell": {"a": 3.017, "c": 26.622}, "sites": [["Ti", "6c", 0, 0, 0.3766], ["Zn", "6c", 0, 0, 0.1277], ["C", "3a", 0, 0, 0]], "relaxed_in": "r²SCAN", "starting_structure": "a calculated one from the Alexandria database"}, "ground_state": {"method": "r²SCAN", "program": "dft", "energy_above_hull_meV_per_atom": 109, "magnetic_order": "none"}, "notes_on_the_results": {"notes": ["At Ti and C, a coarser mesh of k-points may change the gradient by up to a quarter, or by 0.04 × 10²¹ V/m² where it is small."]}, "run_times": {"this_property": ["r²SCAN single point with electric field gradients (5 atoms, 6,272 k-points): 17 s on 16 vCPUs (Intel Xeon).", "r²SCAN single point with electric field gradients (5 atoms, 2,646 k-points): 17 s on 4 vCPUs (Intel Xeon).", "Together these used 5.7 vCPU-minutes."]}}